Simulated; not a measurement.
{"formula": "CdZn4Se5", "space_group": "R3m", "property": "point defect", "of": {"defect": "Cd on Zn's site", "site": ["Zn", "3a", 0, 0, 0.4018]}, "method": {"name": "DD-RSH-CAM supercell at one k-point, with the atoms held where r²SCAN left them after a search in PBEsol, and corrected for its size", "program": "VASP 6.6.1, with our DFT code for the band gap and the permittivities, and pydefect 0.10.1 for the correction"}, "notes": ["An electron that might trap itself beside it wasn't sought. Only the nearest neighbours are listed, so longer bonds may be left out.", "The remaining notes are on the crystal's structure and ground state.", "The gap in r²SCAN is typically 20 to 30% too narrow, by our tests."], "caution": "The crystal's structure or ground state is in some doubt; see the notes after the results.", "values": {"host_band_gap_eV": 2.46, "stable_charges": [0], "transition_levels": []}, "structure": {"cell": {"a": 4.061, "c": 50.14}, "sites": [["Cd", "3a", 0, 0, 0], ["Zn", "3a", 0, 0, 0.1979], ["Zn", "3a", 0, 0, 0.4018], ["Zn", "3a", 0, 0, 0.5958], ["Zn", "3a", 0, 0, 0.7998], ["Se", "3a", 0, 0, 0.0526], ["Se", "3a", 0, 0, 0.2468], ["Se", "3a", 0, 0, 0.4507], ["Se", "3a", 0, 0, 0.6445], ["Se", "3a", 0, 0, 0.8487]], "relaxed_in": "r²SCAN", "starting_structure": "a calculated one from the Alexandria database"}, "ground_state": {"method": "r²SCAN", "program": "our DFT code", "energy_above_hull_meV_per_atom": 17, "magnetic_order": "none"}, "notes_on_the_results": {"notes": ["Charges from +2 to −2 were calculated, in a supercell of 70 atoms whose images lie 10.7 Å apart. There, at one mean-value k-point, away from Γ, VASP relaxed 17 defect structures with PBEsol, and then, with r²SCAN, the best at each charge that the defect held. A relaxation stops, often at its first step in the second functional, once it is predicted to gain under 4 meV more in the first or 8 meV in the second, and that gain is counted. One that runs out of steps may have up to 50 meV left. The size correction (after Kumagai and Oba) uses a static permittivity of 9.6 to 9.8 by axis. Of three sites it is on the one that is lowest at a charge of 0, by 0.01 and 0.01 eV in PBEsol. Its other charges were started only there, and on another site its levels may differ. Of the four sites that Zn has, only three were calculated.", "VASP then ran DD-RSH-CAM on one of the defect's structures and on the perfect cell, with the atoms held. Those are the states that were stable in r²SCAN or might become so, and the hybrid hasn't tested any other charge. The valence-band top is the perfect cell's highest level, moved by r²SCAN's step from its k-point to the true top, and the gap of 2.5 eV is DD-RSH-CAM's by our DFT code. DD-RSH-CAM's share of exact exchange falls from 100% at short range to 15% at long range, which is the inverse of the crystal's electronic permittivity, and is half way between at 0.4 Å.", "The defect is neutral at every Fermi level, with no level found in the gap. No positive state was found to be stable in the gap. No negative state was found to be stable in the gap.", "Counting from the valence-band top, the study from r²SCAN's energies, in HSE06's gap of 1.9 eV, has no level in the gap.", "At a charge of 0, it has 4 Se at 2.62 Å, where Zn had 4 Se at 2.47 Å.", "The remaining notes are on the crystal's structure and ground state.", "Another structure of this formula, one from the Materials Project in space group I-4m2, lies 8 meV per atom below the crystal."], "on_the_method": {"known_error": "This sort of defect wasn't checked systematically, but donors' levels deeper than 0.1 eV were 0.4 eV from measured ones on average, and anion vacancies' 0.2 eV."}}, "run_times": {"this_property": ["Our DFT code, r²SCAN DFPT permittivity and Born charges with their ground state (10 atoms, 121 k-points, further k-points of its own for the field's response): 62 s on 16 vCPUs (AMD EPYC).", "Our DFT code, RPA@r²SCAN dielectric matrix at one q-point with its ground state (10 atoms, 4 k-points, 996 empty bands, 150 eV screening cutoff): 33 s on 16 vCPUs (Intel Xeon).", "Our DFT code, DD-RSH-CAM single point (10 atoms, 100 k-points): 91 s on 16 vCPUs (AMD EPYC).", "Our DFT code, r²SCAN single point (10 atoms, 49 k-points): 9 s on 4 vCPUs (AMD EPYC).", "Our DFT code, HSE06 single point (10 atoms, 100 k-points): 84 s on 16 vCPUs (AMD EPYC).", "Our DFT code, r²SCAN single point with band energies (10 atoms, 100 k-points, bands at 4 k-points): 11 s on 4 vCPUs (AMD EPYC).", "Our DFT code, r²SCAN DFPT Γ-point phonons, permittivity and Born charges with their ground state (10 atoms, 121 k-points, further k-points of its own for the field's response): 79 s on 16 vCPUs (AMD EPYC).", "pydefect, finite-size charge corrections, 13 runs: 2 to 3 s each on 4 vCPUs (AMD EPYC), summing to 31 s.", "Its runs, timed or not, include those on the perfect crystal, and the semilocal search for the defect's structures."]}}